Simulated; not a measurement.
{"formula": "Pt12AgZn3", "space_group": "P4/mmm", "property": "plasma frequency and Fermi velocity", "method": {"name": "r²SCAN", "program": "The DFT code and BoltzTraP2 26.3.1", "known_error": "In our tests on 28 metals, its plasma frequencies missed the measured ones by 13% in the median and were mostly too high, most of all in the magnets Fe and FeSn, at 1.7 and 2.6 times the measured."}, "notes": ["BoltzTraP2 interpolated the bands from 3876 irreducible k-points. The sums over the Fermi surface are at 300 K, without spin–orbit coupling. The plasma frequency is Drude's, unscreened. All electrons are taken to have one mean free path λ, which isn't calculated. Correlations that make electrons heavier are left out."], "structure": {"cell": {"a": 3.919, "c": 15.621}, "sites": [["Pt", "1a", 0, 0, 0], ["Pt", "1b", 0, 0, 0.5], ["Pt", "2g", 0, 0, 0.2529], ["Pt", "4i", 0, 0.5, 0.1303], ["Pt", "4i", 0, 0.5, 0.3763], ["Ag", "1c", 0.5, 0.5, 0], ["Zn", "1d", 0.5, 0.5, 0.5], ["Zn", "2h", 0.5, 0.5, 0.2529]], "relaxed_in": "r²SCAN", "starting_structure": "a calculated one from the Alexandria database"}, "values": {"plasma_frequency_eV": 5.21, "rms_fermi_velocity_1e5_m_per_s": 4.36, "resistivity_times_mean_free_path_1e-16_ohm_m2": 8.82, "lowest_plasma_frequency_eV": 5.05, "highest_plasma_frequency_eV": 5.29, "resistivity_times_mean_free_path_along_best_axis_1e-16_ohm_m2": 8.45, "resistivity_times_mean_free_path_along_worst_axis_1e-16_ohm_m2": 9.67}, "ground_state": {"method": "r²SCAN", "program": "dft", "energy_above_hull_meV_per_atom": 18, "magnetic_order": "none"}, "notes_on_the_results": {"notes": ["The plasma frequency is 5.29 eV in the ab plane and 5.05 along c, with a root mean square of 5.21. On their own k-mesh, these sums have 0.82 states per eV and atom at the Fermi level.", "The resistivity times λ is 8.45 × 10⁻¹⁶ Ω m² in the ab plane and 9.67 along c, with a harmonic mean of 8.82."]}, "run_times": {"this_property": ["r²SCAN single point with band energies, 18 runs (16 atoms, 196 k-points): from 10 s (bands at 44 k-points) to 80 s (bands at 320 k-points) on 16 vCPUs, summing to 14 min.", "BoltzTraP2, band interpolation and Boltzmann transport, 5 runs (16 atoms, 13 bands): from 5 s (44 irreducible k-points) to 20 s (1,467 irreducible k-points) on 4 vCPUs (Intel Xeon), summing to 46 s.", "BoltzTraP2, band interpolation and Boltzmann transport (16 atoms, 13 bands, 3,876 irreducible k-points): 73 s on 32 vCPUs (AMD EPYC).", "Together these used 4.4 vCPU-hours."]}}